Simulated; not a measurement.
{"formula": "Y3Mg3Pd2Pt", "space_group": "P-62m", "property": "Bader charges", "method": {"name": "r²SCAN, with Bader's analysis of the density", "program": "our DFT code", "known_error": "In our tests on over 100 crystals, our DFT code's and VASP's mean charges of an element differed by 0.01 e in the median, and by about 0.3 e at most, in perchlorates, where our DFT code's match a calculation with all the electrons."}, "notes": ["A Bader charge is not an oxidation state: in a salt it's usually smaller, and in an alloy it also counts how the atoms share the space.", "Our own script averages the atoms' charges, and gives any maximum of the density on a bond between two like atoms of a non-metal or metalloid to those atoms.", "Electrons between the atoms, as in an electride, count as an atom's unless the density has a maximum there.", "The values leave out spin–orbit coupling."], "values": {"mean_charges_e": {"Y": 1.61, "Mg": 1.39, "Pd": -2.68, "Pt": -3.64}, "mean_basin_volumes_Å3": {"Y": 17.1, "Mg": 7.6, "Pd": 37.7, "Pt": 44.4}}, "structure": {"cell": {"a": 7.381, "c": 4.111}, "sites": [["Y", "3f", 0.4078, 0, 0], ["Mg", "3g", 0.7569, 0, 0.5], ["Pd", "2d", "1/3", "2/3", 0.5], ["Pt", "1a", 0, 0, 0]], "relaxed_in": "r²SCAN", "starting_structure": "a calculated one from the Open Quantum Materials Database"}, "ground_state": {"method": "r²SCAN", "program": "our DFT code", "energy_above_hull_meV_per_atom": 5, "magnetic_order": "none"}, "run_times": {"this_property": ["Our DFT code, r²SCAN single point with Bader charges (9 atoms, 588 k-points): 27 s on 4 vCPUs (AMD EPYC)."]}}